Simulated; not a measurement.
{"formula": "V3S4", "space_group": "C2/m", "property": "lattice thermal conductivity", "of": {"temperature_K": 300}, "method": {"name": "the phonons' Boltzmann equation with three-phonon, four-phonon and isotope scattering but none by electrons or spins, and wave-like tunnelling between branches, on forces from r²SCAN", "program": "The DFT code, phono3py 4.13 and FourPhonon 1.3, with our own scripts for the force constants", "known_error": "In our test of r²SCAN near 300 K on 44 crystals that are bonded in three dimensions, it lay typically 13% above single crystals' measured values and 50% above polycrystals', and one in ten was off by a factor of 2. None of those was a metal or a magnet, or held hydrogen."}, "notes": ["The conductivity is a mean over directions, for the perfect lattice as it is at 0 K, whether or not that survives to this temperature.", "The force constants were fitted to the forces in 100 randomly displaced supercells, without the long-range forces of Born charges, which need a gap.", "In r²SCAN the crystal has no gap, or one of under 0.1 eV. Heat that electrons carry, which is most of a good metal's, is left out, and so is their scattering of phonons. In our test, InAs, InSb and black phosphorus, whose calculated gaps are under 0.1 eV, came within 13% of their measured conductivities. Cu, TiC and θ-TaN came within 15% of the lattice's part in published calculations that have that scattering, but W was 4 times as high. Al was about 2 to 3.5 times as high as published even without it.", "The strongest bonds set the cubic forces' share, which says little of a loosely held atom.", "The carriers' medians are weighted by the heat that each mode carries, and that of the free path needn't be the product of the other two. These medians follow whichever modes still carry the heat, so more scattering can raise them.", "Branches are counted from the lowest at each wavevector.", "The phonons' mesh has 1,530 wavevectors, and a listed mode's share of the heat is that of all its equivalent wavevectors together. The modes nearest Γ also stand for the longer waves that the mesh misses, so their shares, and those of the lowest frequencies, depend on the mesh.", "Tunnelling between branches is in the conductivity, and is left out of the shares of the heat and of the medians. Tunnelling isn't calculated again for any figure in grains, with one isotope or without four-phonon scattering.", "The grains' walls are taken to scatter every phonon.", "The heat capacity and the diffusivity too are the vibrations' alone.", "The supercells' electrons are smeared by 0.2 eV, which weakens any anomaly that comes from the Fermi surface.", "Wavevectors q are in the reciprocal axes of the conventional cell.", "The remaining notes are on the crystal's structure and ground state.", "r²SCAN can give a metal moments that are too large, or that the real one lacks, and can choose the wrong order.", "r²SCAN's large moments on V made several metals' volumes over 5% too large in our tests."], "caution": "The crystal's structure or ground state is in some doubt; see the notes after the results.", "structure": {"cell": {"a": 12.697, "b": 3.401, "c": 6.013, "beta": 116.42}, "sites": [["V", "2a", 0, 0, 0], ["V", "4i", 0.2596, 0, 0.2921], ["S", "4i", 0.1165, 0, 0.4458], ["S", "4i", 0.3645, 0, 0.0232]], "relaxed_in": "r²SCAN", "starting_structure": "a measured one from the Crystallography Open Database"}, "values": {"conductivity_W_per_m_K": 12, "conductivity_by_axis_W_per_m_K": {"a": 11, "b": 13, "c": 12}, "principal_conductivities_W_per_m_K": [10, 13, 14], "isotopically_pure_conductivity_W_per_m_K": 12, "conductivity_in_100_nm_grains_W_per_m_K": 7.5, "lattice_thermal_diffusivity_mm2_per_s": 5.7, "isochoric_heat_capacity_MJ_per_m3_K": 2.19, "heat_carriers": {"median_free_path_nm": 56, "median_speed_km_per_s": 3.5, "median_lifetime_ps": 16, "percent_of_heat_capacity_that_carries_half_the_heat": 1.5}, "frequency_below_which_heat_is_carried_cm-1": {"50%": 85, "90%": 175}, "percent_of_heat_by_frequency_cm-1": {"0 to 25": 1, "25 to 50": 20, "50 to 75": 16, "75 to 100": 24, "100 to 125": 16, "125 to 150": 7, "150 to 175": 4, "175 to 200": 4, "200 to 225": 3, "over 225": 3}, "percent_of_heat_by_branch": {"1": 31, "2": 24, "3": 29, "4": 2, "5": 2, "6": 3, "7 to 21": 8}, "modes_that_carry_the_most_heat": [{"branch": 3, "at": "q = (0, 1/17, 0)", "equivalent_wavevectors": 2, "frequency_cm-1": 35, "speed_km_per_s": 6.1, "lifetime_ps": 91, "percent_of_heat": 2.2}, {"branch": 3, "at": "q = (1/5, 0, 0)", "equivalent_wavevectors": 2, "frequency_cm-1": 38, "speed_km_per_s": 6.6, "lifetime_ps": 63, "percent_of_heat": 1.8}, {"branch": 1, "at": "q = (1/5, 0, −1/9)", "equivalent_wavevectors": 2, "frequency_cm-1": 26, "speed_km_per_s": 3.9, "lifetime_ps": 150, "percent_of_heat": 1.7}, {"branch": 1, "at": "q = (1/5, 1/17, 0)", "equivalent_wavevectors": 4, "frequency_cm-1": 29, "speed_km_per_s": 3.5, "lifetime_ps": 110, "percent_of_heat": 1.6}, {"branch": 3, "at": "q = (0, 0, 1/9)", "equivalent_wavevectors": 2, "frequency_cm-1": 47, "speed_km_per_s": 6.8, "lifetime_ps": 48, "percent_of_heat": 1.6}, {"branch": 3, "at": "q = (1/5, 1/17, −1/9)", "equivalent_wavevectors": 4, "frequency_cm-1": 55, "speed_km_per_s": 5.9, "lifetime_ps": 32, "percent_of_heat": 1.4}, {"branch": 1, "at": "q = (0, 1/17, 0)", "equivalent_wavevectors": 2, "frequency_cm-1": 20, "speed_km_per_s": 3.5, "lifetime_ps": 120, "percent_of_heat": 1.0}, {"branch": 3, "at": "q = (1/5, 2/17, −1/9)", "equivalent_wavevectors": 4, "frequency_cm-1": 79, "speed_km_per_s": 5.5, "lifetime_ps": 34, "percent_of_heat": 0.9}], "heat_capacity_weighted_anharmonic_linewidth_percent_of_frequency": 0.68, "cubic_forces_at_classical_thermal_displacements_percent_of_harmonic": 16, "four_phonon_percent_of_heat_carrying_phonons_scattering": 4, "tunnelling_percent_of_conductivity": 1}, "ground_state": {"method": "r²SCAN", "program": "dft", "energy_above_hull_meV_per_atom": 0, "magnetic_order": "antiferromagnetic"}, "notes_on_the_results": {"notes": ["The direction of the lowest principal value lies 25° from a.", "The forces are those of its antiferromagnetic order at 0 K. Its spins then have less symmetry than the crystal, so the fit averages the force constants over their domains, and misses the harmonic forces by 6.2%. Heat that the spins carry is left out, and so is their scattering of phonons.", "The conductivity would be 5% higher without four-phonon scattering, and 1% higher in the relaxation-time approximation.", "Our own correction for the longest sound waves, which phono3py's mesh samples poorly, gives 9% of the conductivity.", "A separate calculation of its harmonic spectrum, by frozen waves, found no imaginary mode at its own wavevectors.", "The remaining notes are on the crystal's structure and ground state.", "Its volume ends 6% larger than in the measured structure from which it began, which is beyond the usual error.", "In its magnetic order, a distortion strains the crystal by up to 1.0% and shifts atoms by up to 0.02 Å, which is averaged out in the structure that is given.", "The ground state's bands, in r²SCAN, touch or overlap only slightly, and that functional can close a real gap."]}, "run_times": {"this_property": ["Drawing of randomly displaced supercells: 1 s on 4 vCPUs (Intel Xeon).", "r²SCAN single point, 104 runs (spin-polarised): from 67 s (42 atoms, 24 k-points) to 18 min (70 atoms, 60 k-points) on 16 vCPUs, summing to 6.9 h.", "phono3py and FourPhonon, phonon Boltzmann transport with three-phonon scattering and randomly sampled four-phonon processes, after a fit of force constants to given forces (7 atoms, 1,530 three-phonon q-points): 6.2 min on 16 vCPUs (AMD EPYC).", "Together these used 112 vCPU-hours."]}}